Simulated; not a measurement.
{"formula": "Na3PaS4", "space_group": "Cmmm", "property": "effective masses", "method": {"name": "r²SCAN without spin–orbit coupling or phonons, as the bare bands' conductivity masses, averaged over each edge's carriers at 300 K", "program": "The DFT code and BoltzTraP2 26.3.1"}, "notes": ["A carrier's mass is the harmonic mean over directions.", "The distance to the next band is the least at one k-point, among the states within 0.1 eV of the edge.", "Values are capped at 50 mₑ. A heavier mass is only rough, and the interpolation's noise can make it far too light.", "In reality an actinide's 5f bands are much changed by spin–orbit coupling and by correlation, which are left out, so the figures for any edge that is made of them are only a rough guide.", "Coordinates of k are in the reciprocal axes of the conventional cell.", "The remaining notes are on the crystal's structure and ground state.", "Few compounds of Pa have been made, so a missing competing phase is likelier than usual.", "The gap in r²SCAN is typically 20 to 30% too narrow, by our tests.", "With spin–orbit coupling a gap in r²SCAN is usually too narrow, so it needn't be nearer the real one than the gap without."], "caution": "Some of these results are doubtful; see the notes after them.", "structure": {"cell": {"a": 8.052, "b": 11.171, "c": 4.074}, "sites": [["Na", "2a", 0, 0, 0], ["Na", "4f", 0.25, 0.25, 0.5], ["Pa", "2b", 0.5, 0, 0], ["S", "4h", 0.2743, 0, 0.5], ["S", "4i", 0, 0.2714, 0]], "relaxed_in": "r²SCAN", "starting_structure": "a calculated one from the Open Quantum Materials Database"}, "values": {"electron_mass_mₑ": 8.6, "electron_masses_by_direction_mₑ": {"along c": 3.9, "along a": 11, "along b": "over 50"}, "electron_density_of_states_mass_mₑ": 11, "effective_density_of_conduction_states_at_300_K_per_cm3": 9.5e+20, "conduction_bottom_at": "zone-boundary point k = (0, 1, 0.5)", "distance_to_the_next_conduction_band_eV": 0.06, "hole_mass_mₑ": 3.5, "hole_masses_by_direction_mₑ": {"along b": 3.2, "along c": 3.4, "along a": 4.0}, "hole_density_of_states_mass_mₑ": 6.5, "effective_density_of_valence_states_at_300_K_per_cm3": 4.2e+20, "valence_top_at": "near k = (0, 0.6, 0)", "distance_to_the_next_valence_band_eV": 0.11}, "ground_state": {"method": "r²SCAN", "program": "dft", "energy_above_hull_meV_per_atom": 29, "magnetic_order": "none"}, "notes_on_the_results": {"notes": ["Electrons, whose edge lies at the zone-boundary point k = (0, 1, 0.5): 3.88 mₑ along c, 11.2 along a and 720 along b, with a harmonic mean of 8.61. Their density-of-states mass, with all bands and valleys, is 11.3 mₑ. At the edge's own wavevector, the next band lies 0.14 eV higher. Among the states within 0.1 eV of the edge, that vertical distance falls to about 0.06 eV.", "The remaining notes are on the crystal's structure and ground state.", "The crystal lies 29 meV per atom above another structure of this formula, one built by analogy with a form of Li₃PaS₄, in space group P2/c."], "on_the_method": {"known_error": "We have no test on bands as narrow as its electrons' and holes', whose masses depend strongly on the functional, and whose real carriers often hop as small polarons."}}, "run_times": {"this_property": ["r²SCAN single point with band energies, 3 runs (8 atoms, 54 k-points): from 6 s (bands at 16 k-points) to 10 s (bands at 54 k-points) on 4 vCPUs (AMD EPYC), summing to 22 s.", "r²SCAN single point with band energies, 4 runs (8 atoms, 54 k-points): from 7 s (bands at 286 k-points) to 9 s (bands at 320 k-points) on 16 vCPUs, summing to 33 s.", "BoltzTraP2, band interpolation and Boltzmann transport (8 atoms, 8 bands, 572 irreducible k-points): 29 s on 4 vCPUs (AMD EPYC).", "Together these used 12 vCPU-minutes."]}}